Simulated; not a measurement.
{"formula": "La2O2Te", "space_group": "I4/mmm", "property": "point defect", "of": {"defect": "Mg on La's site"}, "method": {"name": "HSE06 supercell at one k-point, with the atoms held where r²SCAN left them after a search in PBEsol, and corrected for its size", "program": "VASP 6.6.1, with our DFT code for the band gap and the permittivities, and pydefect 0.10.1 for the correction", "known_error": "Only two deep acceptors' levels were checked, which were 0.06 and 0.13 eV deeper than measured."}, "notes": ["Charges from +1 to −1 were calculated, in a supercell of 60 atoms whose images lie 11.7 Å apart. There, at one mean-value k-point, away from Γ, VASP relaxed seven defect structures with PBEsol, and then, with r²SCAN, the best at each charge that the defect held. A relaxation stops, often at its first step in the second functional, once it is predicted to gain under 4 meV more in the first or 8 meV in the second, and that gain is counted. One that runs out of steps may have up to 50 meV left. The size correction (after Kumagai and Oba) uses a static permittivity of 16 to 24 by axis.", "The remaining notes are on the crystal's structure and ground state.", "The gap in r²SCAN is typically 20 to 30% too narrow, by our tests.", "With spin–orbit coupling a gap in r²SCAN is usually too narrow, so it needn't be nearer the real one than the gap without."], "caution": "Some of these results are doubtful; see the notes after them.", "structure": {"cell": {"a": 4.131, "c": 13.159}, "sites": [["La", "4e", 0, 0, 0.3409], ["O", "4d", 0, 0.5, 0.25], ["Te", "2a", 0, 0, 0]], "relaxed_in": "r²SCAN", "starting_structure": "a measured one from the Crystallography Open Database"}, "values": {"host_band_gap_eV": 2.78, "stable_charges": [0, -1], "transition_levels": [{"charges": "0/-1", "above_valence_band_eV": 0.02, "below_conduction_band_eV": 2.76, "kind": "shallow acceptor"}]}, "ground_state": {"method": "r²SCAN", "program": "our DFT code", "energy_above_hull_meV_per_atom": 0, "magnetic_order": "none"}, "notes_on_the_results": {"notes": ["VASP then ran HSE06 on two of the defect's structures and on the perfect cell, with the atoms held. Those are the states that were stable in r²SCAN or might become so, and the hybrid hasn't tested any other charge. The valence-band top is the perfect cell's highest level, moved by r²SCAN's step from its k-point to the true top, and the gap of 2.8 eV is HSE06's by our DFT code. These values leave out spin–orbit coupling, which narrows the ground state's gap by 0.19 eV.", "As the Fermi level rises through the gap, the defect's charge goes from 0 to −1. (0/−1) is shallow: no deeper state of its hole was found, and a hydrogen-like model with a calculated band mass of 0.54 free-electron masses binds it by roughly 0.017 eV. No positive state was found to be stable in the gap.", "Counting from the valence-band top, the study from r²SCAN's energies, in the same gap, has (0/−1) shallow, about 0.017 eV from the valence-band top by a hydrogen-like model.", "At a charge of −1, it has 4 O at 2.06 Å, where La had 4 O at 2.39 Å, and lies 0.8 Å off the site.", "In HSE06 some of the charge is in a band at a charge of 0, so that state is left out.", "Much of the conduction-band bottom lies on La, whose 4f levels r²SCAN misplaces, so the defect's levels are less sure than usual.", "These further numbers aren't settled. A state at a charge of 0 isn't counted, since some of the charge is in a band. If it is counted, then by HSE06's own states, at 0 and −1, (0/−1) lies 0.16 eV above the valence-band top. The energy of so spread a hole depends on the cell. At its one k-point, the perfect crystal's highest filled level lies 0.07 eV below the valence-band top, and the hole gains up to 0.10 eV by exchange with itself.", "Places off the site weren't searched at a charge of −1, and so small an ion may lie lower at one. Only the nearest neighbours are listed, so longer bonds may be left out.", "A shallow level's depth isn't the hybrid's own, since the model takes its mass and permittivity from the study in r²SCAN. HSE06 often makes so wide a gap too narrow, by a few tenths of an eV or, in the widest, by over 2 eV, so levels may lie further from one edge or both than is given, and one just inside the true gap may be missed."]}, "run_times": {"this_property": ["Our DFT code, r²SCAN single point (5 atoms, 100 k-points): 5 s on 4 vCPUs (AMD EPYC).", "Our DFT code, HSE06 single point with band energies (5 atoms, 147 k-points, bands at 4 k-points): 54 s on 16 vCPUs (AMD EPYC).", "Our DFT code, r²SCAN single point with band energies (5 atoms, 147 k-points, bands at 4 k-points): 6 s on 4 vCPUs (AMD EPYC).", "Our DFT code, r²SCAN DFPT Γ-point phonons, permittivity and Born charges with their ground state (5 atoms, 147 k-points, further k-points of its own for the field's response): 46 s on 4 vCPUs (AMD EPYC).", "pydefect, finite-size charge corrections, 9 runs: 2 s each on 4 vCPUs, summing to 18 s.", "Its runs, timed or not, include those on the perfect crystal, and the semilocal search for the defect's structures."]}}